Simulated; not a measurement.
{"formula": "Cs3Fe2Cl9", "space_group": "P6_3/mmc", "property": "magnetic ground state among collinear orders", "method": {"name": "r²SCAN+U+rVV10 (U = 2.5 eV on Fe)", "program": "dft", "known_error": "On oxides and halides with a U in our tests, it told rightly whether a magnet has a net moment or is an antiferromagnet in 158 of 184, missed measured ordered moments by 0.3 μB on average, and gave an order to 10 of 11 that really have none. Its competing phases and elements may have used any of our builds. Put on one zero, their energies agreed within 0.13 meV per atom in nine of ten, but about one magnetic run in fifty ended in another state."}, "notes": ["The moments are spins alone, and a site's is that within a sphere whose radius is about 0.4 of its atom's shortest bond.", "A label such as Cl1 counts that element's sites, in the structure's order.", "In our tests on five chlorides and bromides, the gap in r²SCAN with a U was up to 1.5 eV too narrow."], "caution": "Some of these results are doubtful; see the notes after them.", "values": {"magnetic_order": "antiferromagnetic", "kind_of_order_is_decided_in_this_method": true, "net_moment_μB_per_formula_unit": 0.0, "site_moments_μB": {"Fe": [4.01, -4.01], "Cl1": [0.13, -0.13], "Cl2": [0.14, -0.14]}, "list_of_orders": [{"order": "the ground state's order (spins opposed in none of the Fe–Fe pairs at 3.38 Å and 2/3 at 6.87 Å)", "energy_meV_per_magnetic_atom": -4.6}, {"order": "spins opposed in none of the Fe–Fe pairs at 3.38 Å and 1/3 at 6.87 Å", "energy_meV_per_magnetic_atom": -3.8}, {"order": "spins opposed in none of the Fe–Fe pairs at 3.38 Å and all at 6.87 Å", "energy_meV_per_magnetic_atom": -2.4}, {"order": "parallel spins", "energy_meV_per_magnetic_atom": 0}, {"order": "spins opposed in all of the Fe–Fe pairs at 3.38 Å and 2/3 at 6.87 Å", "energy_meV_per_magnetic_atom": 0.2}]}, "structure": {"cell": {"a": 7.195, "c": 17.697}, "sites": [["Cs", "2b", 0, 0, 0.25], ["Cs", "4f", "1/3", "2/3", 0.0816], ["Fe", "4f", "1/3", "2/3", 0.6545], ["Cl", "6h", 0.5154, 0.0308, 0.25], ["Cl", "12k", 0.1746, 0.3492, 0.5891]], "relaxed_in": "r²SCAN+U+rVV10 (U = 2.5 eV on Fe)", "starting_structure": "a measured one from the Crystallography Open Database"}, "measured": ["The measured magnetic order is antiferromagnetic, collinear, with k = (1/2, 0, 0), at 1.6 K, by neutron diffraction, on a powder (Gao et al., arXiv:2405.18973, 2024).", "The measured ordered moment of its Fe atoms is 4.23 μB, at 1.6 K, by neutron diffraction, on a powder (Gao et al., arXiv:2405.18973, 2024).", "A real order can be non-collinear, or repeat over a longer distance than any of the few arrangements that are calculated.", "An ordered moment that is measured by neutrons includes the orbital part, and in an antiferromagnet is lowered by zero-point fluctuations of the spins, while a calculated one is the spin within a sphere."], "ground_state": {"method": "r²SCAN+U+rVV10", "program": "dft", "energy_above_hull_meV_per_atom": 0}, "notes_on_the_results": {"notes": ["By their coarse meshes of k-points, the list's energies can be several meV off.", "Spins are parallel out to 3.38 Å, and opposed in 2/3 of the Fe–Fe pairs at 6.87 Å and in 2/3 at 7.19 Å. The spins form alternating (110) layers, 3.6 Å apart.", "This is the lowest state found from ten collinear starts. The list's distances and energies, per Fe, are from rougher runs with fewer k-points, on the structure relaxed from parallel spins. With the full k-points, and relaxed only where that promised a gain, this state lies 4.6 meV per Fe below parallel spins. Relaxing this order promised next to no gain, so its structure is the one to which the parallel start relaxed. The list leaves out further states, from +1.0 up."]}}